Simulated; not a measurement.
{"formula": "InSb", "space_group": "Cmcm", "property": "plasma frequency and Fermi velocity", "method": {"name": "r²SCAN+rVV10", "program": "The DFT code and BoltzTraP2 26.3.1", "known_error": "In our tests on 28 metals, its plasma frequencies missed the measured ones by 13% in the median and were mostly too high, most of all in the magnets Fe and FeSn, at 1.7 and 2.6 times the measured."}, "notes": ["BoltzTraP2 interpolated the bands from 124 irreducible k-points. The sums over the Fermi surface are at 300 K, without spin–orbit coupling. The plasma frequency is Drude's, unscreened. All electrons are taken to have one mean free path λ, which isn't calculated. Correlations that make electrons heavier are left out.", "The remaining notes are on the crystal's structure and ground state.", "A real form can lie above another if it is made at high pressure or temperature. DFT can also misrank two forms, as r²SCAN puts rutile above anatase, and hcp Co above bcc."], "structure": {"cell": {"a": 6.008, "b": 6.187, "c": 18.036}, "sites": [["In", "4c", 0, 0.0574, 0.25], ["In", "8f", 0, 0.4291, 0.0891], ["Sb", "4c", 0, 0.5546, 0.25], ["Sb", "8f", 0, 0.0707, 0.576]], "relaxed_in": "r²SCAN+rVV10", "starting_structure": "a calculated one from the Materials Project"}, "values": {"plasma_frequency_eV": 6.04, "rms_fermi_velocity_1e5_m_per_s": 11.0, "resistivity_times_mean_free_path_1e-16_ohm_m2": 15.7, "lowest_plasma_frequency_eV": 3.55, "highest_plasma_frequency_eV": 7.24, "resistivity_times_mean_free_path_along_best_axis_1e-16_ohm_m2": 10.8, "resistivity_times_mean_free_path_along_worst_axis_1e-16_ohm_m2": 46.2}, "ground_state": {"method": "r²SCAN+rVV10", "program": "dft", "energy_above_hull_meV_per_atom": 136, "magnetic_order": "none"}, "notes_on_the_results": {"notes": ["The plasma frequency is 7.24 eV along a, 6.66 along b and 3.55 along c, with a root mean square of 6.04. On their own k-mesh, these sums have 0.32 states per eV and atom at the Fermi level.", "The resistivity times λ is 10.8 × 10⁻¹⁶ Ω m² along a, 13.1 along b and 46.2 along c, with a harmonic mean of 15.7.", "The remaining notes are on the crystal's structure and ground state.", "The crystal lies 136 meV per atom above another structure of this formula, a measured one (COD 9008853) in space group F-43m."]}, "run_times": {"this_property": ["r²SCAN+rVV10 single point with band energies, 3 runs (12 atoms, 196 k-points): from 11 s (bands at 124 k-points) to 32 s (bands at 320 k-points) on 16 vCPUs (AMD EPYC), summing to 57 s.", "BoltzTraP2, band interpolation and Boltzmann transport, 2 runs (12 atoms, 10 bands): 12 s (62 irreducible k-points) and 12 s (124 irreducible k-points) on 4 vCPUs (AMD EPYC).", "Together these used 17 vCPU-minutes."]}}